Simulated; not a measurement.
{"reaction": "Rh(dmap)3 + NH3 → Rh(NH2)(dmap)2 + Hdmap", "what": "Exchange of dmap in tris(1-dimethylamino-2-propoxo)rhodium with NH3, in the gas", "ligands": {"dmap": "1-dimethylamino-2-propoxo", "NH2": "amido"}, "about": "Each species is calculated as one uncharged molecule in vacuum, in its lowest form found, whatever its form in a real solid, liquid or vapour. Molecules are chosen to fill series, and some have never been made.", "series": ["Exchange of X in RhX3 with NH3, in the gas"], "method": {"program": "The DFT code, in Gaussian basis sets, with all electrons and scalar relativity (X2C).", "structures": "Shapes, conformers and spins were searched with the learned potential OrbMol-v2. The lowest few of each spin were then relaxed in PBE0-D3(BJ), which also gave the harmonic vibrations. That used x2c-TZVPPall on C and H, and the energies' basis on other atoms.", "energies": "Single points on those structures, each with a search for lower electronic states, in x2c-TZVPPall (quadruple zeta from K on) with added diffuse functions, and with no counterpoise correction. Open shells are unrestricted, and so is a singlet where that lowers it. Each species has the spin that is lowest in ωB97M-V, which is the main method. ωB97M(2) is a double hybrid. Its second-order term can fail badly for a partly filled d shell, above all in the first row.", "thermal_terms": "An ideal gas at 1 bar, of rigid rotors with PBE0-D3(BJ)'s unscaled harmonic vibrations. The entropy of modes under about 100 cm⁻¹ is damped by Grimme's formula. Only one conformer counts, so entropies and free energies of floppy molecules are rough. All the methods share these terms, and the spin–orbit shift.", "charges_and_bond_orders": "Intrinsic charges and spin populations come from the DFT code's own form of intrinsic atomic orbitals, and bond orders are Wiberg–Mayer indices in similar orbitals.", "spin_orbit_coupling": "Its shift is that of self-consistent two-component PBE0, in a triple-zeta basis with spin–orbit core potentials on heavy atoms. A light degenerate radical has its first-order lowering instead, and a free F, Cl or Br atom has its hydride's shift plus that lowering (an atom's from the DFT code's built-in PBE atom)."}, "check_against_measurements": "This reaction counts as unchecked, as the check had too few cases like it. On 30 measured exchange enthalpies (nearly all the mean, per ligand, of replacing all of a centre's halides, methyls or hydrides with HF or water), ωB97M-V is off by a mean of 5 kJ/mol (11%), and passes the marks that were set beforehand.", "check_of_the_search": "Of 139 random reactions that were searched again, with 2.5 times the effort and other random starts, 0 of 263 species and 2 of 32 saddles came out over 4 kJ/mol lower. The largest fall in a barrier was 41 kJ/mol (13%). The reaction enthalpies moved by a mean of 0.1 kJ/mol (0.04%). That leaves out 1 whose repeat hadn't ended.", "products_less_reactants": {"enthalpy_at_298_K_kJ_per_mol": {"ωB97M-V": 73.3, "PBE0-D3(BJ)": 58.8, "r²SCAN-D4": 68.1, "ωB97M(2)": 78.0}, "agreement": "The 4 values agree on its sign. They span 19 kJ/mol, or 26% of ωB97M-V's.", "its_parts_kJ_per_mol": {"ωB97M-V electronic energy": 76.2, "spin–orbit shift": 0.1, "PBE0-D3(BJ) zero-point energy": -2.4, "heating to 298 K": -0.7}, "PBE0-D3(BJ)_entropy_at_298_K_J_per_mol_K": 94, "ωB97M-V_Gibbs_energy_at_1_bar_kJ_per_mol": {"298 K": 45, "500 K": 28, "700 K": 11}, "D3(BJ)_dispersion's_part_of_PBE0's_value_kJ_per_mol": 37.3}, "barrier": {"path": "One step, in the reactant's spin, in which one molecule of the co-reactant binds to the centre, and passes a hydrogen to the leaving ligand's donor atom. No other mechanism was searched, and one may be faster. Any complex of the two reactants isn't calculated here. Where a Lewis acid meets a base such as NH3 or H2O, the barrier from their complex can be higher by 100 kJ/mol or more.", "search": "It's the lowest found in 32 tries with the learned potential OrbMol-v2, refined in PBE0-D3(BJ). Only the potential's own saddle, which lies close by, was followed downhill to both sides.", "check_against_measurements": "This kind of step is unchecked, as the check had no such case. A check on 9 measured activation energies (of β-hydride elimination from alkyls of B, Al and Ga, and of the decay of SiH4, Si2H6 and GeH4) missed its marks, as only 5 gave a saddle in PBE0. With ωB97M-V added for such saddles, 9 of the same cases give one, and ωB97M-V is off by a mean of 10 kJ/mol (6.3%), and most on Si2H6, whose saddle lies under its products. Its changes between like molecules are 83% off, and too few are clear for a verdict.", "notes": ["The saddle lies below the separate reactants, which first bind to each other.", "In enthalpy the saddle lies below the separate products, so parting those takes more than this barrier."], "from_the_separate_reactants_to_the_saddle_without_tunnelling": {"enthalpy_at_298_K_kJ_per_mol": {"ωB97M-V": -3.6, "PBE0-D3(BJ)": -13.4, "r²SCAN-D4": -7.7, "ωB97M(2)": 1.3}, "agreement": "The 4 values leave its sign open, as at least one is within 4 kJ/mol of zero. They span 15 kJ/mol.", "its_parts_kJ_per_mol": {"ωB97M-V electronic energy": 3.4, "spin–orbit shift": 0.1, "PBE0-D3(BJ) zero-point energy": -4.2, "heating to 298 K": -2.9}, "PBE0-D3(BJ)_entropy_at_298_K_J_per_mol_K": -133, "ωB97M-V_Gibbs_energy_at_1_bar_kJ_per_mol": {"298 K": 36, "500 K": 66, "700 K": 97}, "D3(BJ)_dispersion's_part_of_PBE0's_value_kJ_per_mol": -2.9}, "saddle_in_PBE0-D3(BJ)": {"imaginary_wavenumber_cm⁻¹": 612, "breaking": [{"bond": "N–H", "length_Å": 1.432, "order": 0.36}, {"bond": "Rh–O", "length_Å": 2.138, "order": 0.28}], "forming": [{"bond": "O–H", "length_Å": 1.109, "order": 0.51}, {"bond": "Rh–N", "length_Å": 2.071, "order": 0.48}], "moving_hydrogen's_intrinsic_charge_e": 0.34, "centre's_intrinsic_charge_e": 1.04, "atoms_Å": "Rh 0.000 0.000 0.000; O 1.350 -1.381 -0.388; C 2.571 -1.005 0.147; C 3.660 -1.930 -0.360; C 2.826 0.427 -0.269; N 1.698 1.283 0.174; C 1.890 1.672 1.582; C 1.703 2.509 -0.625; H 2.550 -1.054 1.249; H 3.421 -2.958 -0.087; H 3.727 -1.876 -1.449; H 4.633 -1.678 0.069; H 2.853 0.453 -1.361; H 3.766 0.839 0.119; H 1.872 0.785 2.207; H 2.844 2.202 1.683; H 1.078 2.329 1.897; H 2.637 3.057 -0.458; H 0.871 3.146 -0.337; H 1.626 2.278 -1.684; O 0.148 -0.490 1.958; C -0.410 -1.737 2.161; C -0.624 -1.984 3.644; C -1.729 -1.795 1.412; N -1.517 -1.483 -0.023; C -1.049 -2.680 -0.735; C -2.798 -1.081 -0.611; H 0.247 -2.535 1.770; H -1.310 -1.239 4.056; H 0.329 -1.891 4.167; H -1.028 -2.981 3.837; H -2.380 -1.017 1.819; H -2.239 -2.762 1.498; H -0.851 -2.424 -1.774; H -1.820 -3.458 -0.688; H -0.119 -3.028 -0.300; H -2.676 -0.895 -1.677; H -3.531 -1.884 -0.479; H -3.149 -0.171 -0.136; O -1.564 1.456 0.052; C -1.676 2.655 0.788; C -2.924 3.382 0.323; C -1.677 2.292 2.275; N -0.851 3.161 3.091; C -1.388 4.491 3.231; C -0.601 2.555 4.378; H -0.801 3.296 0.616; H -2.860 3.616 -0.741; H -3.071 4.314 0.872; H -3.800 2.751 0.483; H -1.257 1.287 2.351; H -2.716 2.255 2.653; H -2.393 4.498 3.691; H -1.458 4.982 2.260; H -0.726 5.091 3.858; H -1.522 2.423 4.973; H -0.144 1.574 4.235; H 0.084 3.181 4.955; N -0.441 0.685 -1.904; H -1.253 1.457 -1.012; H 0.325 1.054 -2.449; H -0.886 -0.007 -2.494"}}, "rates": {"method": "Transition-state theory for this one path, with no tunnelling or recrossing, for a free precursor molecule in 100 Pa of the co-reactant. It's capped where the step or its reverse would outrun the collisions of hard spheres 5 Å across. Where the two bind by over about 90 kJ/mol, most of the precursor can be held as their complex, and reacts more slowly than this. It's the forward rate alone, in the high-pressure limit, so a small molecule at a reactor's pressure can be far slower, and a surface far faster. The rates aren't checked against measurements, and an error of 10 kJ/mol changes one 8-fold at 300 °C. The methods share their entropies, whose error can be tenfold too, and isn't in the spread.", "200 °C": {"log10_of_the_rate_per_s": {"ωB97M-V": 3.1, "PBE0-D3(BJ)": 4.2, "r²SCAN-D4": 3.6, "ωB97M(2)": 2.6}, "spread_across_methods_in_powers_of_ten": 1.6, "in_ωB97M-V": {"set_by": "the saddle", "ΔH_kJ_per_mol": -3, "log10_of_the_prefactor_of_exp(−ΔH/RT)_per_s": 2.8}}, "300 °C": {"log10_of_the_rate_per_s": {"ωB97M-V": 3.0, "PBE0-D3(BJ)": 3.9, "r²SCAN-D4": 3.4, "ωB97M(2)": 2.6}, "spread_across_methods_in_powers_of_ten": 1.3, "in_ωB97M-V": {"set_by": "the saddle", "ΔH_kJ_per_mol": -3, "log10_of_the_prefactor_of_exp(−ΔH/RT)_per_s": 2.8}}, "400 °C": {"log10_of_the_rate_per_s": {"ωB97M-V": 2.9, "PBE0-D3(BJ)": 3.7, "r²SCAN-D4": 3.3, "ωB97M(2)": 2.6}, "spread_across_methods_in_powers_of_ten": 1.1, "in_ωB97M-V": {"set_by": "the saddle", "ΔH_kJ_per_mol": -2, "log10_of_the_prefactor_of_exp(−ΔH/RT)_per_s": 2.8}}}, "species": [{"species": "Rh(dmap)3", "name": "tris(1-dimethylamino-2-propoxo)rhodium", "formula": "C15H36N3O3Rh", "spin": "singlet", "spins_tried": ["singlet", "triplet", "quintet"], "starts_relaxed": {"by the learned potential": 46, "by DFT, until clearly higher": 6}, "in_PBE0-D3(BJ)": {"bonds_to_the_centre": [{"ligand": "dmap", "count": 3, "binds": "by 2 of its 2 possible donor atoms", "distances_Å": {"Rh–O": 1.968, "Rh–N": 2.247}, "sum_of_those_bonds'_orders": 0.86, "ligand's_intrinsic_charge_e": -0.34}], "angles_degrees": {"N–Rh–N": [101], "N–Rh–O": [82, 86, 87, 171], "O–Rh–O": [90]}, "centre's_charge_e": {"intrinsic": 1.02, "Bader": 1.24}, "dipole_moment_D": 6.91, "highest_filled_level_eV": -5.04, "orbital_gap_eV": 4.6, "zero_point_energy_kJ_per_mol": 1372.1, "entropy_at_298_K_J_per_mol_K": 677, "strongest_harmonic_infrared_bands_[cm⁻¹,km/mol]": [[656, 183], [1185, 159], [3019, 511], [3039, 139], [3112, 139]], "atoms_Å": "Rh 0.000 0.000 0.000; O -1.247 1.374 -0.656; C -0.606 2.178 -1.582; C -1.532 3.298 -2.016; C 0.643 2.729 -0.920; N 1.499 1.617 -0.433; C 2.302 2.102 0.685; C 2.416 1.234 -1.512; H -0.313 1.598 -2.471; H -1.064 3.938 -2.768; H -2.440 2.871 -2.442; H -1.817 3.914 -1.159; H 0.324 3.314 -0.055; H 1.234 3.383 -1.574; H 2.941 1.308 1.065; H 1.653 2.446 1.487; H 2.937 2.942 0.373; H 3.028 2.096 -1.803; H 1.845 0.855 -2.354; H 3.077 0.438 -1.171; O -1.494 -1.270 0.170; C -2.469 -0.731 0.990; C -3.578 -1.745 1.203; C -1.808 -0.363 2.304; N -0.676 0.570 2.066; C -1.192 1.942 2.110; C 0.288 0.419 3.151; H -2.903 0.176 0.540; H -3.185 -2.648 1.678; H -4.000 -2.026 0.238; H -4.378 -1.340 1.827; H -2.498 0.081 3.032; H -1.403 -1.281 2.736; H -0.375 2.649 1.971; H -1.657 2.133 3.085; H -1.901 2.088 1.302; H -0.177 0.649 4.119; H 0.654 -0.604 3.184; H 1.131 1.091 3.004; O 0.299 -0.604 -1.848; C 0.510 -1.972 -1.861; C 0.839 -2.425 -3.270; C 1.657 -2.264 -0.912; N 1.348 -1.742 0.444; C 2.604 -1.458 1.131; C 0.651 -2.791 1.196; H -0.386 -2.511 -1.516; H 0.020 -2.156 -3.936; H 1.745 -1.930 -3.630; H 0.987 -3.507 -3.320; H 2.535 -1.734 -1.286; H 1.906 -3.330 -0.842; H 2.410 -1.072 2.130; H 3.175 -0.721 0.573; H 3.212 -2.368 1.222; H -0.295 -3.014 0.714; H 0.439 -2.444 2.206; H 1.284 -3.685 1.259"}}, {"species": "NH3", "name": "ammonia", "formula": "H3N", "smiles": "N", "spin": "singlet"}, {"species": "Rh(NH2)(dmap)2", "name": "amidobis(1-dimethylamino-2-propoxo)rhodium", "formula": "C10H26N3O2Rh", "spin": "singlet", "spins_tried": ["singlet", "triplet", "quintet"], "starts_relaxed": {"by the learned potential": 46, "by DFT, until clearly higher": 6}, "in_PBE0-D3(BJ)": {"bonds_to_the_centre": [{"ligand": "NH2", "count": 1, "distances_Å": {"Rh–N": 1.964}, "bond_order": 0.88, "relaxed_force_constant_N_per_m": 277, "ligand's_intrinsic_charge_e": -0.26}, {"ligand": "dmap", "count": 2, "binds": "by 2 of its 2 possible donor atoms", "distances_Å": {"Rh–O": 2.004, "Rh–N": 2.095}, "sum_of_those_bonds'_orders": 0.85, "ligand's_intrinsic_charge_e": -0.37}], "angles_degrees": {"N–Rh–N": [91, 97, 172], "N–Rh–O": [85, 91, 95], "O–Rh–O": [174]}, "centre's_charge_e": {"intrinsic": 0.97, "Bader": 1.15}, "dipole_moment_D": 1.79, "highest_filled_level_eV": -4.96, "orbital_gap_eV": 3.92, "zero_point_energy_kJ_per_mol": 980.7, "entropy_at_298_K_J_per_mol_K": 585, "strongest_harmonic_infrared_bands_[cm⁻¹,km/mol]": [[638, 178], [968, 115], [1177, 153], [3028, 228], [3114, 112]], "atoms_Å": "Rh 0.000 0.000 0.000; N -1.615 -0.232 -1.093; H -1.759 0.653 -1.572; H -2.391 -0.320 -0.440; O -0.764 -0.881 1.629; C -1.569 0.005 2.322; C -1.815 -0.484 3.737; C -0.900 1.370 2.330; N -0.578 1.781 0.939; C -1.710 2.485 0.335; C 0.587 2.671 0.913; H -2.560 0.115 1.833; H -0.868 -0.561 4.276; H -2.265 -1.476 3.703; H -2.483 0.182 4.290; H -1.497 2.151 2.817; H 0.045 1.270 2.869; H -1.476 2.713 -0.704; H -1.899 3.419 0.876; H -2.602 1.866 0.373; H 0.383 3.591 1.473; H 1.440 2.166 1.366; H 0.834 2.899 -0.123; O 0.941 0.907 -1.509; C 1.201 -0.026 -2.505; C 2.182 0.535 -3.516; C 1.754 -1.281 -1.850; N 0.821 -1.748 -0.791; C 1.551 -2.400 0.299; C -0.160 -2.691 -1.334; H 0.272 -0.300 -3.036; H 1.778 1.454 -3.943; H 3.130 0.779 -3.029; H 2.374 -0.169 -4.330; H 2.698 -1.014 -1.367; H 1.944 -2.097 -2.557; H 0.844 -2.686 1.076; H 2.275 -1.703 0.724; H 2.090 -3.281 -0.069; H -0.712 -2.216 -2.139; H -0.867 -2.951 -0.549; H 0.355 -3.591 -1.688"}}, {"species": "Hdmap", "name": "1-dimethylamino-2-propanol", "formula": "C5H13NO", "smiles": "C[C@H](O)CN(C)C", "spin": "singlet"}], "run_times": ["search over shapes, conformers and spins, with the learned potential OrbMol-v2, 4 runs (4 to 58 atoms): 11 to 968 s each on 4 vCPUs (AMD EPYC).", "PBE0-D3(BJ) relaxations and vibrations, in the DFT code (58 atoms): 2,010 s on 32 vCPUs (AMD EPYC).", "single points in four functionals, with PBE0's charges and bond orders, in the DFT code, 2 runs (58 to 62 atoms): 1,471 to 1,542 s each on 32 vCPUs (AMD EPYC, Intel Xeon).", "PBE0-D3(BJ) relaxations and vibrations, in the DFT code (4 atoms): 7 s on 4 vCPUs (AMD EPYC).", "single points in four functionals, with PBE0's charges and bond orders, in the DFT code (4 atoms): 15 s on 4 vCPUs (AMD EPYC).", "PBE0-D3(BJ) relaxations and vibrations, in the DFT code (42 atoms): 1,615 s on 16 vCPUs (AMD EPYC).", "single points in four functionals, with PBE0's charges and bond orders, in the DFT code (42 atoms): 1,114 s on 16 vCPUs (AMD EPYC).", "PBE0-D3(BJ) relaxations and vibrations, in the DFT code (20 atoms): 37 s on 8 vCPUs (AMD EPYC).", "single points in four functionals, with PBE0's charges and bond orders, in the DFT code (20 atoms): 79 s on 8 vCPUs (AMD EPYC).", "PBE0 single points without and with spin–orbit coupling, in the DFT code, 2 runs (42 to 58 atoms): 89 to 144 s each on 16 vCPUs (AMD EPYC).", "PBE0 single points without and with spin–orbit coupling, in the DFT code, 2 runs (4 to 20 atoms): 3 to 7 s each on 4 vCPUs (AMD EPYC).", "search for the saddle point, with the learned potential OrbMol-v2 (62 atoms): 3,697 s on 4 vCPUs (AMD EPYC).", "PBE0-D3(BJ) saddle search and vibrations, in the DFT code (62 atoms): 1,582 s on 32 vCPUs (Intel Xeon).", "PBE0 single points without and with spin–orbit coupling, in the DFT code (62 atoms): 73 s on 32 vCPUs (AMD EPYC)."]}